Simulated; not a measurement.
{"formula": "SrZnSn", "space_group": "P6_3/mmc", "property": "Bader charges", "method": {"name": "r²SCAN, with Bader's analysis of the density", "program": "our DFT code", "known_error": "In our tests on over 100 crystals, our DFT code's and VASP's mean charges of an element differed by 0.01 e in the median, and by about 0.3 e at most, in perchlorates, where our DFT code's match a calculation with all the electrons."}, "notes": ["A Bader charge is not an oxidation state: in a salt it's usually smaller, and in an alloy it also counts how the atoms share the space.", "Our own script averages the atoms' charges, and gives any maximum of the density on a bond between two like atoms of a non-metal or metalloid to those atoms.", "Electrons between the atoms, as in an electride, count as an atom's unless the density has a maximum there.", "The values leave out spin–orbit coupling."], "caution": "The crystal's structure or ground state is in some doubt; see the notes after the results.", "values": {"mean_charges_e": {"Sr": 1.41, "Zn": -0.24, "Sn": -1.16}, "mean_basin_volumes_Å3": {"Sr": 21.1, "Zn": 23.4, "Sn": 40.2}}, "structure": {"cell": {"a": 4.605, "c": 9.217}, "sites": [["Sr", "2a", 0, 0, 0], ["Zn", "2c", "1/3", "2/3", 0.25], ["Sn", "2d", "1/3", "2/3", 0.75]], "relaxed_in": "r²SCAN", "starting_structure": "a calculated one from the Materials Project"}, "ground_state": {"method": "r²SCAN", "program": "our DFT code", "energy_above_hull_meV_per_atom": 0, "magnetic_order": "none"}, "notes_on_the_results": {"notes": ["The remaining notes are on the crystal's structure and ground state.", "Learned potentials relaxed some other structures of this formula and put them higher, and DFT didn't calculate them, so one may still be lower."]}, "run_times": {"this_property": ["Our DFT code, r²SCAN single point with Bader charges (6 atoms, 726 k-points): 14 s on 4 vCPUs (AMD EPYC)."]}}